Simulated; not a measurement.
{"material": "amorphous Ta₅₄Y₂₉Zr₁₇ oxide", "nominal_atomic_percent": {"O": 68.0, "Ta": 17.28, "Y": 9.28, "Zr": 5.44}, "how_its_cells_were_made": "The learned potential PET-MAD-S 1.6 cooled 6 melts of about 99 atoms (starting temperature 4100 to 4400 K) at 90 to 98 K/ps, with its pressure corrected to DFT's, to 45% of their starting temperature, and then to 300 K in a few ps. VASP, in r²SCAN+rVV10 without spin, then relaxed each glass's atoms and volume at 0 K. Springs kept the hot anions from pairing. So fast a quench leaves more disorder than a real glass has, and the composition may really crystallise or unmix.", "cells": 6, "density": {"method": "The volume that VASP's r²SCAN+rVV10 gave after the learned potential's quench.", "known_error": "It was 4% from the measured density (root mean square) in 45 oxide glasses and dense films.", "g_per_cm3": 7.04}, "thermal_conductivity": {"method": "Calculated by the harmonic theory of Allen and Feldman, in r²SCAN+rVV10 without spin, by our plane-wave PAW DFT code. That relaxed each cell's atoms again at its volume, to 0.003 eV/Å, and found its force constants by perturbation theory, at 500 eV and Γ. They were interpolated to 4×4×4 wavevectors, with the long-ranged forces of the Born charges. A mode's diffusivity sums its couplings to the others by the heat flux, and we gave that sum's delta function a Gaussian's standard deviation of 1 to 1.1 meV, which is four spacings of the lower half of the modes. The modes have Bose–Einstein statistics, and the structure is frozen at every temperature. Anharmonicity, the long free paths of sound waves, any electrons' heat and a film's interfaces are left out.", "known_error": "It usually reads low, and it failed its check on films. For about 55 bulk oxide glasses at room temperature, it gave a median 0.8 of the measured value, and 0.65 to 1.1 for eight in ten. About a quarter of those were measured as diffusivities, which we multiplied by our own heat capacities. For 19 oxide and nitride films the median was 0.8 too, but that range was 0.5 to 1.6, and it predicted the changes between one laboratory's films no better than assuming none. In–Zn and In–Ga–Zn oxides read 0.45 to 0.75, and no oxide of Hf or Zr could be checked. Other temperatures are nearly unchecked, and the cold values can be much lower still, as Si₃N₄'s was at 100 K.", "numerical_tests": "In tests on three to fourteen oxide cells each, other k-points, a higher cutoff or HSE06 moved the value at 300 K by under 2%. Twice the atoms moved Al₂O₃'s by 2%, and SiO₂'s by −1 ± 8%. VASP's force constants, with our own sum, agreed within 3% in two cells.", "cautions": ["Some of these results are doubtful; see the notes after them."], "at_300_k_w_per_m_k": 0.81, "its_standard_error_over_the_cells": 0.01, "by_cell_at_300_k_w_per_m_k": {"1": 0.817, "2": 0.781, "3": 0.802, "4": 0.781, "5": 0.854, "6": 0.827}, "thermal_diffusivity_at_300_k_mm2_per_s": 0.34, "by_temperature_w_per_m_k": {"100 K": 0.414, "150 K": 0.566, "200 K": 0.675, "250 K": 0.754, "300 K": 0.81, "400 K": 0.882, "500 K": 0.922, "600 K": 0.947}, "notes_on_the_results": {"cautions": ["In cells 3 and 5, some interpolated modes away from Γ are imaginary, and are left out.", "In cell 3, halving or doubling the Gaussian changes the value at 100 K by 13%."]}}, "minimum_thermal_conductivity": {"method": "Cahill and Pohl's formula, for comparison, with the speeds of sound from Voigt's averages of VASP's r²SCAN+rVV10 elastic constants. For those a learned potential proposed how the ions follow a strain.", "known_error": "For about 75 oxides and nitrides, the value at 300 K was a median 1.0 times the measured one, and 0.7 to 1.6 for eight in ten. Such cells' Young's moduli average about a fifth under the measured ones, so the speeds are probably a tenth low.", "longitudinal_and_transverse_speeds_km_per_s": [4.53, 2.44], "at_300_k_w_per_m_k": 0.86, "at_high_temperature_w_per_m_k": 0.94}, "thermodynamics": {"method": "Our harmonic sums over the same r²SCAN+rVV10 modes of our DFT code, at constant volume.", "known_error": "They weren't checked against measurements. They leave out anharmonicity, expansion, the glass transition and the configurational entropy.", "heat_capacity_j_per_g_k": {"100 K": 0.143, "150 K": 0.214, "200 K": 0.268, "250 K": 0.309, "300 K": 0.339, "400 K": 0.378, "500 K": 0.4, "600 K": 0.414}, "vibrational_entropy_at_300_k_j_per_k_and_mole_of_atoms": 20.1, "zero_point_energy_mev_per_atom": 68.9}, "vibrations": {"method": "Our sums over the same harmonic r²SCAN+rVV10 modes and Allen–Feldman diffusivities of our DFT code, with the cells pooled. A participation ratio is 1 where all atoms share a mode's energy equally.", "known_error": "They weren't checked against measurements. In four cells of various glasses, VASP's wavenumbers agreed within about 5 cm⁻¹ (root mean square). So small a cell describes the lowest band poorly, and overstates a localised mode's participation ratio.", "columns": ["per cent of the modes", "their mean diffusivity in mm²/s", "per cent of the conductivity at 300 K", "their mean participation ratio at Γ", "per cent of the infrared intensity at Γ, by the Born charges of every cell"], "by_wavenumber_per_cm": {"0 to 50": [1.9, 0.856, 6.5, 0.22, 0.2], "50 to 100": [7.6, 0.505, 14.8, 0.25, 0.8], "100 to 150": [9.5, 0.405, 14.5, 0.29, 1.7], "150 to 200": [9.3, 0.364, 12.5, 0.36, 3.8], "200 to 250": [8.9, 0.303, 9.6, 0.38, 6.6], "250 to 300": [8.3, 0.286, 8.1, 0.41, 10.0], "300 to 350": [7.4, 0.292, 6.9, 0.37, 10.9], "350 to 400": [6.7, 0.294, 6.0, 0.35, 10.3], "400 to 450": [6.6, 0.269, 5.0, 0.32, 8.9], "450 to 500": [5.9, 0.253, 3.8, 0.28, 7.6], "500 to 550": [4.7, 0.244, 2.7, 0.23, 7.4], "550 to 600": [4.6, 0.254, 2.5, 0.22, 7.6], "600 to 650": [4.6, 0.273, 2.4, 0.23, 8.9], "650 to 700": [3.8, 0.276, 1.8, 0.23, 6.4], "700 to 750": [2.5, 0.259, 1.0, 0.21, 3.4], "750 to 800": [2.3, 0.301, 0.9, 0.2, 1.6], "800 to 850": [2.1, 0.191, 0.5, 0.16, 1.5], "850 to 900": [2.3, 0.132, 0.3, 0.1, 1.6], "900 to 950": [0.8, 0.05, 0.0, 0.06, 0.5], "950 to 1000": [0.2, 0.012, 0.0, 0.03, 0.2]}}, "dielectric_response": {"method": "Perturbation theory in r²SCAN+rVV10 by our DFT code, on a shifted 2×2×2 mesh, with the ions' part from the harmonic modes at Γ. One soft mode can dominate that part in a cell, so these are medians over every cell.", "known_error": "These weren't themselves checked against measurements. In 356 oxide cells both constants were a median 2% above those of a method in VASP, whose static constant erred by about 25% against measured oxides. That one was 1.6 to 1.8 times too high for five of nine films with much La or Zr, and only 0.4 to 0.6 of the four highest measured constants, those of Nb₂O₅, SrTa₂O₆, LaLuO₃ and a bismuth borate.", "electronic_dielectric_constant": 4.35, "static_dielectric_constant": 20.5, "mean_born_charges_e": {"O": -2.46, "Ta": 5.86, "Y": 4.08, "Zr": 5.2}}, "run_times": ["r²SCAN+rVV10 relaxation, perturbation theory with a field and Allen–Feldman sums in our DFT code, 6 runs (97 to 103 atoms): 500 to 572 s each on 16 vCPUs (AMD EPYC)."]}